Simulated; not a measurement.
{"film": "amorphous Ga–Zn oxide (Ga:Zn = 1:2)", "defect": "an oxygen vacancy", "method": "Plane-wave PAW DFT in VASP 6.6.1, with the potentials In_d, Ga_d_GW, Zn, O and H, at 450 eV, in a periodic amorphous cell of about 72 metal atoms, made self-consistent at the one k-point (¼, ¼, ¼). Each run begins with a rough one in PBEsol, which in a charged cell gives a BRMIX warning, as it starts from neutral atoms. Every run is a single point at a structure that r²SCAN relaxed in our DFT code, in a cell that a learned potential had quenched. A defect's structure is a minimum from a search about one site. It needn't be the lowest there, nor its charge the stable one. The cell has one defect for about 100 O, and a uniform background cancels any charge. Its O are matched to the perfect film's by the least movement, which also names any vacant site, and a distance from the defect is from the nearest of that site and its H. r²SCAN and LAK are meta-GGAs, and HSE06 is a screened hybrid. A quadrupole coupling, as NMR sees it, is C_Q = eQV_zz/h, where V_zz is the largest principal value in size of the electric field gradient at the nucleus, with the atoms at rest and no spin. η is that tensor's asymmetry, from 0 to 1, and near 1 the sign of C_Q means little. Q is 2.85783 for ²H, −25.58 for ¹⁷O, 772 for ¹¹⁵In, 107 for ⁷¹Ga and 122 for ⁶⁷Zn, in mb (Pyykkö, Mol. Phys. 116, 1328, 2018), the last good to 8%. The cores are frozen, so their polarisation is left out. The atoms described are any H, any hydroxyl's O, the nearest metal to any H on metal and, where electrons are trapped, the nearby metal or pair of metals whose spheres gain most s electrons in r²SCAN. Beside an H, those must also match the metals that hold the electrons in our DFT code. If that leaves no O or no metal, the most changed one is added, which is that within 4 Å whose 1s level the defect moves most, up or down. In, Ga and Zn count as bonded to O within 2.65, 2.35 and 2.5 Å, and to H within 2.45, 2.2 and 2.25, and H to O within 1.3.", "film's_making": "The film is modelled by 7 cubic, periodic and stoichiometric cells of 156 atoms, with no surface and no hydrogen of their own. A learned potential cooled each from a melt, at 30 K/ps from 1,900 to 700 K, at no pressure. Most compositions were cooled more slowly, but those like this one then tend to crystallise. 1 more of this film's cells was dropped for beginning to crystallise. r²SCAN relaxed the cells to zero pressure, though a cube keeps a shear stress of about 1 GPa, and aged them: it put a vacancy (neutral, and +2) or a proton at each O, or a hydride beside each metal atom, relaxed, undid that and relaxed again, and kept any form that was over 0.04 eV lower with no O–O or metal–metal bond. A wider search can still find lower ones. A sputtered or ALD film isn't made so, and its structure may differ.", "known_errors": "Against PySCF's r²SCAN with all electrons in 11 small molecules, the gradients at In, Ga and Zn were on average 10 to 12% too small with the usual potentials, and 2 to 4% with semicore ones, which free the next s and p shells. With either they were about 4% too small at O, and 3% too large at H. In four cells of amorphous InGaZnO₄, semicore potentials raised In's by 10%, Ga's by 9% and Zn's by 4%. No value here is corrected for that. In five defects' cells with the usual potentials, a cutoff of 600 eV or four k-points moved an element's in r²SCAN by under 1% on average. No larger cell was tried, and no second code has repeated a film.", "lab_check": "Against seven measured couplings of Zn, Ga and O in crystalline oxides and hydroxides, r²SCAN's median miss was 20%, which misses our bar of 15%, LAK's 20% and HSE06's 18%. r²SCAN's were 20 to 26% too small at three Ga, 43% at the one Zn, and up to 17% too large at three O. With semicore potentials, which we tried afterwards, its median miss was 18%. We found none at In or H, or in a film.", "series": "Quadrupole couplings: oxygen vacancies in amorphous Ga–Zn oxide (Ga:Zn = 1:2)", "cell": {"name": "cell 5, site 126", "atoms_with_no_defect": "Ga24 Zn48 O84", "side_Å": 12.67, "film's_density_g/cm³": 5.14}, "charge": "+2", "metals_about_the_vacant_site_in_the_perfect_film": "GaZn2", "atoms_within_4_Å_of_the_defect_or_described_below,_by_their_numbers_in_this_cell,_xyz_in_Å": "the vacant site: 0.00 0.00 0.00; O 127: 0.15 1.01 -1.21; Zn 60: -0.74 1.76 0.45; Ga 8: 1.62 -0.07 -1.13; Zn 70: -0.12 -2.07 0.66; O 108: 1.67 -1.57 -0.01; O 146: -2.33 0.57 0.59; O 126: -1.69 -2.23 -0.63; O 118: -0.71 -1.76 2.49; O 77: -0.45 2.11 2.29; Ga 10: -1.15 1.88 -2.32; Zn 50: -2.17 -0.36 2.36; O 131: 3.14 0.84 -0.62; Zn 26: -3.20 -1.10 -0.02; Zn 62: -1.18 -2.20 -2.50; O 79: -1.54 3.10 -0.90; O 107: 2.15 -0.66 -2.84; O 89: -2.76 0.98 -2.31; Zn 51: -3.29 1.79 -0.60; Ga 7: 3.42 1.63 1.03", "about_this_form": ["A wider search in r²SCAN has since found a lower form at this site and charge.", "The film doesn't go back once this defect is undone, so its changes include a lasting rearrangement."], "nuclei": [{"nucleus": "¹⁷O of atom 108", "is": "the most changed O within 4 Å", "neighbours_(and_how_many_O_each_metal_has)": "Ga at 1.87 Å (4 O), Zn at 1.97 Å (4 O), Zn at 2.03 Å (4 O), Zn at 2.43 Å (5 O)", "from_the_defect_Å": 2.29, "in_the_perfect_film": "Zn at 1.93 Å (4 O), Ga at 2.00 Å (5 O), Zn at 2.01 Å (4 O), Zn at 2.04 Å (5 O)", "moved_from_there_Å": 0.39, "in_the_perfect_film_in_r²SCAN": {"C_Q_MHz": -2.09, "η": 0.46}, "C_Q_MHz": {"r²SCAN": 4.26, "LAK": 3.99, "HSE06": 4.41}, "η": {"r²SCAN": 0.76, "LAK": 0.8, "HSE06": 0.75}}, {"nucleus": "⁷¹Ga of atom 8", "is": "the most changed metal within 4 Å", "neighbours": "O at 1.83, 1.84, 1.87 and 1.89 Å; nearest metal Zn at 3.08 Å", "from_the_defect_Å": 1.97, "in_the_perfect_film": "O at 1.81, 1.86, 1.96, 2.00 and 2.08 Å; nearest metal Ga at 2.84 Å", "moved_from_there_Å": 0.12, "in_the_perfect_film_in_r²SCAN": {"C_Q_MHz": -23.6, "η": 0.22}, "C_Q_MHz": {"r²SCAN": -13.4, "LAK": -13.4, "HSE06": -14.0}, "η": {"r²SCAN": 0.79, "LAK": 0.79, "HSE06": 0.79}}], "other_atoms_within_4_Å": {"columns": "the atom (and its neighbours), its distance from the defect in Å, C_Q in MHz in the perfect film in r²SCAN, the same here in r²SCAN, LAK and HSE06, and η here in r²SCAN", "rows": ["O 127 (Ga2Zn, was Ga3) 1.59 4.82 5.96 5.55 6.16 0.80", "Zn 60 (4 O) 1.97 -14.1 -19.8 -20.0 -20.9 0.80", "Zn 70 (4 O) 2.17 35.3 19.3 19.7 19.5 0.43", "O 146 (Zn4) 2.47 4.67 4.43 4.08 4.61 0.17", "O 126 (Zn4) 2.86 1.33 1.12 1.18 1.08 0.84", "O 118 (Zn4) 3.13 1.78 3.15 2.89 3.26 0.29", "O 77 (GaZn2) 3.15 4.63 4.60 4.15 4.82 0.37", "Ga 10 (4 O) 3.21 15.2 16.2 16.3 16.9 0.34", "Zn 50 (4 O) 3.23 14.3 -9.2 -9.3 -9.3 0.75", "O 131 (Ga2Zn) 3.31 4.99 5.10 4.75 5.27 0.39", "Zn 26 (4 O) 3.38 -19.3 19.7 20.1 20.1 0.76", "Zn 62 (4 O) 3.54 33.6 -27.2 -27.3 -28.7 0.92", "O 79 (GaZn3) 3.58 3.40 3.08 2.90 3.20 0.78", "O 107 (Ga3) 3.62 4.24 5.28 4.93 5.49 0.31", "O 89 (GaZn2) 3.73 5.33 5.39 4.98 5.60 0.07", "Zn 51 (4 O) 3.80 32.2 31.6 32.0 32.1 0.68", "Ga 7 (4 O) 3.93 11.7 9.5 9.5 9.9 0.92"]}, "run_times": ["r²SCAN ground state, with core levels and field gradients, in VASP, 2 runs (155 to 156 atoms): 511 to 606 s each on 16 vCPUs (AMD EPYC).", "LAK ground state, with core levels and field gradients, in VASP (155 atoms): 541 s on 16 vCPUs (AMD EPYC).", "HSE06 ground state, with core levels and field gradients, in VASP (155 atoms): 2,703 s on 16 vCPUs (AMD EPYC)."]}